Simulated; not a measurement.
{"formula": "Ba3SnP4", "space_group": "Pnma", "property": "Mössbauer parameters", "of": {"nucleus": "119Sn"}, "method": {"name": "r²SCAN+rVV10", "program": "dft", "known_error": "In our tests its isomer shifts missed 27 measured ones by 0.12 mm/s on average, and its splittings were typically a quarter off, and too large for tin(II)."}, "notes": ["The parameters are for atoms at rest. Velocities are for the γ ray of 23.87 keV. The splitting has the sign of eQVzz, for the excited level's tabulated quadrupole moment Q of −132 mb (Stone, IAEA, INDC(NDS)-0833, 2021).", "The isomer shift is against CaSnO₃ or SnO₂, from the density at the nucleus by a straight line that is fitted to the measured shifts of 27 sites. How well it ranks similar crystals hasn't been tested.", "Spin–orbit coupling is left out, which can move the gradients at and beside Sn. In our tests it moved some heavy elements' by next to nothing, and Bi's in Bi₂Se₃ by over half."], "caution": "The crystal's structure or ground state is in some doubt; see the notes after the results.", "structure": {"cell": {"a": 8.602, "b": 10.89, "c": 10.03}, "sites": [["Ba", "4c", 0.1631, 0.25, 0.093], ["Ba", "8d", 0.0496, 0.5495, 0.313], ["Sn", "4c", 0.2719, 0.25, 0.546], ["P", "4c", 0.0325, 0.25, 0.4077], ["P", "4c", 0.1928, 0.25, 0.7821], ["P", "8d", 0.1163, 0.5349, 0.9696]], "relaxed_in": "r²SCAN+rVV10", "starting_structure": "a calculated one from the Alexandria database"}, "values": {"sites": {"Sn": {"isomer_shift_mm_per_s": 1.71, "quadrupole_splitting_mm_per_s": -0.96, "Vzz_1e21_V_per_m2": 10.6, "asymmetry": 0.79, "Vzz_axis": "along b"}}}, "ground_state": {"method": "r²SCAN+rVV10", "program": "dft", "energy_above_hull_meV_per_atom": 37, "magnetic_order": "none"}, "notes_on_the_results": {"notes": ["By Löwdin's projections, Sn's valence shell holds 1.23 s and 2.27 p electrons, of which the p orbital along the axis of Vzz holds 0.73 electrons, and the two across it 0.77 each on average. These counts move charge from anions to cations, so they compare only between sites with like neighbours, and to about 0.03 electron. In our tests an imbalance of under 0.2 electron followed the gradient poorly. In a few test crystals an s electron was worth about +3.6 mm/s of shift, and a p electron −0.4.", "The remaining notes are on the crystal's structure and ground state.", "At its size, the gap in r²SCAN+rVV10 is typically 20 to 40% too narrow, by our tests, and can be under half the real one."]}, "run_times": {"this_property": ["r²SCAN+rVV10 single point with electric field gradients (32 atoms, 54 k-points): 23 s on 16 vCPUs (AMD EPYC).", "r²SCAN+rVV10 single point (32 atoms, 54 k-points): 35 s on 16 vCPUs (AMD EPYC).", "Together these used 15 vCPU-minutes."]}}